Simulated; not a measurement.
{"material": "ScNiGa₂ on AlN(10-10)", "family": "contacts to nitride semiconductors", "design": {"semiconductor": "AlN", "face": "(10-10)", "contact": "ScNiGa2"}, "name": "ScNiGa₂ on AlN(10-10)", "semiconductor": "AlN", "semiconductor_face": "(10-10)", "contact": "ScNiGa2", "contact_structure": "relaxed from COD 1522446", "contact_space_group": "Cmcm", "spin": "none, so any magnetic order is left out", "terminating_element": null, "segregated_element": null, "method": "Periodic cells of alternating semiconductor and contact, each with two interfaces and its own orientation of the contact, which takes the strain. The learned potential PET-MAD chose each cell's endings and arrangement. Our DFT code then relaxed all but the semiconductor's middle in r²SCAN (PAW, 480 eV). A barrier joins r²SCAN's Fermi level to the bulk's HSE06 band edges through the electrostatic potential in that middle, with spin–orbit coupling in the valence edge. It and the interface energy are means of the cell's two interfaces. The interface energy is against the bulk semiconductor and the strained contact, whose strain energy is the learned potential's, at the chemical potentials given, which are in the middle of any range that is left free, and against the pure element for any added atoms. That with no reservoir has each cell at the potentials that favour it least, of those that the two crystals allow. A relaxation has settled once its forces are under 0.12 eV/Å and the next step promises under 0.03 eV, or once they are under 0.35 eV/Å and two steps have gained under 0.03 eV.", "check_against_measurements": {"summary": "This method failed its comparison with measurements on such contacts. Against published electron barriers of 13 contacts on GaN and AlN, it was 1.16 eV off (root mean square), though studies of n-type and p-type layers differ by more than that among themselves. Within one study, the difference between two contacts was 1.00 eV off, which is worse than the 0.42 eV of predicting none. AlGaN₂, BN, most compounds and interface energies are unchecked. That comparison came before the search was made to favour stoichiometric faces, and a rerun of most of its cases was still worse than predicting none. The calculated gaps of GaN and AlN are 3.15 and 5.61 eV, against a measured 3.43 (Liu et al., MRS Proceedings) and 6.02 (Physical Review B 82, 075208, 2010). So these values are this method's, and aren't known to be a real contact's.", "properties": {}}, "notes": ["every interface is clean and at 0 K; the search lets the outer 3 to 4 Å of each crystal mix, which for a reactive metal can take up most or all of the contact, as that may be only 11 Å thick", "the search is short and can miss the lowest arrangement, and the barriers have no image lowering or band bending", "the k-mesh is shifted to leave out the zone's centre, so states at a band's very edge aren't sampled; a negative barrier means that the Fermi level lies in the band, and its size is rough", "VASP supplied the band edges' small steps from the k-mesh to the true extrema, and the spin–orbit shift", "in choosing the cells, any more or less N than a stoichiometric face has was priced at whichever end of the semiconductor's range of chemical potentials favours it least"], "electron_barrier_eV": 1.97, "hole_barrier_eV": 3.63, "hse06_band_gap_eV": 5.61, "interface_energy_J_per_m2": 1.53, "interface_energy_with_no_reservoir_J_per_m2": 2.61, "values_are": "means over the cells", "cells_without_a_result": 0, "barrier_standard_error_eV": 0.54, "barrier_standard_error_is": "from these cells' scatter", "chemical_potentials_against_the_elements_eV": {"Al": -1.63, "N": -1.63, "Sc": -0.93, "Ni": -0.93, "Ga": -0.46}, "cells": [{"contact_face": "(110)", "contact_strains_percent": [-3.1, -3.6], "area_angstrom2": 30.9, "formula": "Al36Ga12N36Ni4Sc8", "electron_barrier_eV": 1.43, "hole_barrier_eV": 4.18, "interface_energy_J_per_m2": 1.5, "k_mesh": [6, 4, 1], "largest_force_eV_per_angstrom": 0.108, "relaxation_settled": true, "thickest_mixed_layer_angstrom": 0.0, "contact_atoms": 24, "contact_atoms_over_3.6_angstrom_from_the_semiconductors": 16, "structure_from_the_learned_potential": {"lattice_angstrom": [[0.0, 4.974, 0.0], [-6.212, 0.0, 0.0], [-1.555, -1.773, 36.796]], "species": ["Ga", "Ga", "Ga", "Ga", "Sc", "Sc", "Al", "Al", "N", "N", "N", "N", "Al", "Al", "Al", "Al", "N", "N", "N", "N", "Al", "Al", "Al", "N", "Al", "N", "Al", "N", "Al", "N", "Al", "N", "Al", "N", "Al", "N", "Al", "N", "Al", "N", "Al", "N", "Al", "N", "Al", "N", "Al", "N", "Al", "N", "Al", "N", "Al", "N", "Al", "N", "Al", "N", "Al", "N", "Al", "N", "Al", "Al", "N", "N", "N", "N", "Al", "Al", "Al", "Al", "N", "N", "N", "N", "Al", "Al", "Sc", "Sc", "Ga", "Ga", "Ga", "Ga", "Ni", "Sc", "Sc", "Ni", "Ga", "Ga", "Ga", "Ga", "Ni", "Sc", "Sc", "Ni"], "cartesian_positions_angstrom": [[-0.273, 2.634, -15.208], [-2.82, 2.637, -15.209], [-3.304, 0.319, -13.982], [-5.998, 0.315, -13.978], [-4.65, 2.836, -13.084], [-1.544, 2.197, -12.832], [-3.124, 4.935, -11.287], [-6.193, 4.933, -11.287], [-3.108, 3.016, -11.271], [-6.211, 3.015, -11.27], [-1.553, 0.594, -10.41], [-4.66, 0.55, -10.352], [-4.659, 2.443, -10.273], [-1.554, 2.502, -10.223], [-1.554, 4.984, -8.518], [-4.66, 4.961, -8.516], [-4.659, 3.068, -8.53], [-1.554, 3.092, -8.502], [-3.106, 0.595, -7.65], [-0.003, 0.595, -7.65], [-6.205, 2.489, -7.598], [-3.114, 2.489, -7.597], [-0.0, 0.013, -5.815], [0.001, 3.089, -5.841], [-3.105, 0.013, -5.815], [-3.107, 3.089, -5.84], [-1.553, 2.501, -4.931], [-1.553, 0.602, -4.931], [-4.659, 2.501, -4.931], [-4.659, 0.602, -4.931], [-4.659, 0.014, -3.138], [-4.659, 3.089, -3.138], [-1.553, 0.014, -3.138], [-1.553, 3.089, -3.138], [0.0, 2.501, -2.242], [0.0, 0.602, -2.242], [-3.106, 2.501, -2.242], [-3.106, 0.602, -2.242], [-3.106, 0.014, -0.448], [-3.106, 3.089, -0.448], [0.0, 0.014, -0.448], [0.0, 3.089, -0.448], [-4.659, 2.501, 0.448], [-4.659, 0.602, 0.448], [-1.553, 2.501, 0.448], [-1.553, 0.602, 0.448], [-1.553, 0.014, 2.242], [-1.553, 3.089, 2.242], [-4.659, 0.014, 2.242], [-4.659, 3.089, 2.242], [-3.106, 2.501, 3.138], [-3.106, 0.602, 3.138], [0.0, 2.501, 3.138], [0.0, 0.602, 3.138], [0.0, 0.014, 4.931], [0.0, 3.089, 4.931], [-3.106, 0.014, 4.931], [-3.106, 3.089, 4.931], [-1.552, 2.5, 5.816], [-1.554, 0.603, 5.84], [-4.66, 2.5, 5.816], [-4.658, 0.603, 5.84], [-4.652, 4.977, 7.597], [-1.558, 4.976, 7.596], [-1.55, 3.082, 7.65], [-4.66, 3.082, 7.65], [-6.212, 0.604, 8.504], [-3.105, 0.585, 8.526], [-3.105, 2.478, 8.515], [-6.211, 2.496, 8.523], [-6.21, 4.978, 10.224], [-3.103, 4.934, 10.266], [-3.104, 3.039, 10.353], [0.002, 3.07, 10.412], [-1.55, 0.52, 11.274], [-4.658, 0.521, 11.274], [-4.634, 2.443, 11.292], [-1.574, 2.444, 11.293], [-6.206, 4.728, 12.841], [-3.101, 0.18, 13.073], [-4.422, 2.769, 13.967], [-1.772, 2.77, 13.973], [-1.253, 0.586, 15.167], [-4.95, 0.595, 15.171], [-3.104, 4.129, 15.668], [-6.201, 3.148, 16.188], [-3.096, 1.812, 16.794], [-6.207, 0.771, 17.268], [-4.342, 4.354, 17.846], [-1.858, 4.351, 17.845], [-4.959, 2.074, 18.919], [-1.24, 2.072, 18.919], [-3.101, 0.683, 19.511], [-6.205, 4.602, 19.921], [-3.098, 3.291, 20.588], [-6.207, 2.294, 21.133]]}, "structure_relaxed_in_r2scan": {"lattice_angstrom": [[0.0, 4.974, 0.0], [-6.212, 0.0, 0.0], [-1.551, -1.787, 36.871]], "species": ["Ga", "Ga", "Ga", "Ga", "Sc", "Sc", "Al", "Al", "N", "N", "N", "N", "Al", "Al", "Al", "Al", "N", "N", "N", "N", "Al", "Al", "Al", "N", "Al", "N", "Al", "N", "Al", "N", "Al", "N", "Al", "N", "Al", "N", "Al", "N", "Al", "N", "Al", "N", "Al", "N", "Al", "N", "Al", "N", "Al", "N", "Al", "N", "Al", "N", "Al", "N", "Al", "N", "Al", "N", "Al", "N", "Al", "Al", "N", "N", "N", "N", "Al", "Al", "Al", "Al", "N", "N", "N", "N", "Al", "Al", "Sc", "Sc", "Ga", "Ga", "Ga", "Ga", "Ni", "Sc", "Sc", "Ni", "Ga", "Ga", "Ga", "Ga", "Ni", "Sc", "Sc", "Ni"], "cartesian_positions_angstrom": [[-0.269, 2.67, -15.248], [-2.836, 2.67, -15.248], [-3.276, 0.333, -13.948], [-6.041, 0.333, -13.948], [-4.658, 2.854, -13.121], [-1.553, 2.32, -12.868], [-3.123, 4.952, -11.308], [-6.194, 4.952, -11.308], [-3.103, 3.045, -11.224], [-6.215, 3.045, -11.224], [-1.553, 0.608, -10.387], [-4.659, 0.571, -10.338], [-4.659, 2.462, -10.288], [-1.553, 2.512, -10.231], [-1.553, 4.993, -8.55], [-4.659, 4.973, -8.543], [-4.659, 3.077, -8.508], [-1.553, 3.098, -8.482], [-3.104, 0.599, -7.639], [-0.002, 0.599, -7.639], [-6.205, 2.496, -7.608], [-3.113, 2.496, -7.608], [-0.001, 0.014, -5.834], [0.001, 3.089, -5.826], [-3.105, 0.014, -5.834], [-3.107, 3.089, -5.826], [-1.553, 2.501, -4.931], [-1.553, 0.602, -4.931], [-4.659, 2.501, -4.931], [-4.659, 0.602, -4.931], [-4.659, 0.014, -3.138], [-4.659, 3.089, -3.138], [-1.553, 0.014, -3.138], [-1.553, 3.089, -3.138], [0.0, 2.501, -2.242], [0.0, 0.602, -2.242], [-3.106, 2.501, -2.242], [-3.106, 0.602, -2.242], [-3.106, 0.014, -0.448], [-3.106, 3.089, -0.448], [0.0, 0.014, -0.448], [0.0, 3.089, -0.448], [-4.659, 2.501, 0.448], [-4.659, 0.602, 0.448], [-1.553, 2.501, 0.448], [-1.553, 0.602, 0.448], [-1.553, 0.014, 2.242], [-1.553, 3.089, 2.242], [-4.659, 0.014, 2.242], [-4.659, 3.089, 2.242], [-3.106, 2.501, 3.138], [-3.106, 0.602, 3.138], [0.0, 2.501, 3.138], [0.0, 0.602, 3.138], [0.0, 0.014, 4.931], [0.0, 3.089, 4.931], [-3.106, 0.014, 4.931], [-3.106, 3.089, 4.931], [-1.552, 2.502, 5.834], [-1.554, 0.603, 5.825], [-4.66, 2.502, 5.834], [-4.658, 0.603, 5.825], [-4.652, 4.986, 7.606], [-1.559, 4.986, 7.606], [-1.55, 3.089, 7.64], [-4.661, 3.089, 7.64], [-6.212, 0.613, 8.481], [-3.106, 0.595, 8.506], [-3.106, 2.492, 8.542], [-6.211, 2.509, 8.554], [-6.211, 4.995, 10.227], [-3.105, 4.957, 10.282], [-3.105, 3.062, 10.338], [0.001, 3.091, 10.392], [-1.545, 0.553, 11.229], [-4.665, 0.553, 11.229], [-4.632, 2.462, 11.316], [-1.578, 2.462, 11.316], [-6.21, 4.777, 12.847], [-3.104, 0.207, 13.111], [-4.443, 2.779, 13.933], [-1.765, 2.779, 13.933], [-1.256, 0.596, 15.184], [-4.952, 0.596, 15.184], [-3.104, 4.121, 15.666], [-6.21, 3.139, 16.192], [-3.104, 1.825, 16.8], [-6.21, 0.798, 17.281], [-4.35, 4.366, 17.873], [-1.857, 4.366, 17.873], [-4.958, 2.079, 18.942], [-1.249, 2.079, 18.942], [-3.104, 0.687, 19.544], [-6.21, 4.594, 19.973], [-3.104, 3.328, 20.619], [-6.21, 2.323, 21.179]]}}, {"contact_face": "(001)", "contact_strains_percent": [4.6, 3.2], "area_angstrom2": 61.8, "formula": "Al72Ga24N72Ni12Sc15", "electron_barrier_eV": 2.52, "hole_barrier_eV": 3.09, "interface_energy_J_per_m2": 1.56, "rough_electron_barriers_at_the_semiconductors_upper_and_lower_faces_from_the_field_in_its_middle_eV": [2.61, 2.42], "k_mesh": [4, 4, 1], "largest_force_eV_per_angstrom": 0.092, "relaxation_settled": true, "thickest_mixed_layer_angstrom": 0.0, "contact_atoms": 51, "contact_atoms_over_3.6_angstrom_from_the_semiconductors": 36, "structure_from_the_learned_potential": {"lattice_angstrom": [[6.212, 4.974, 0.0], [-6.212, 4.974, 0.0], [3.033, -2.434, 38.365]], "species": ["Sc", "Sc", "Sc", "Ni", "Ni", "Ni", "Ga", "Ga", "Ga", "Ga", "Ga", "Ga", "Ni", "Sc", "Sc", "Sc", "Al", "N", "Al", "Al", "Al", "N", "N", "N", "N", "N", "Al", "N", "Al", "N", "Al", "Al", "Al", "Al", "N", "N", "Al", "Al", "N", "N", "N", "N", "N", "N", "Al", "Al", "Al", "Al", "Al", "N", "Al", "N", "Al", "N", "Al", "N", "Al", "N", "Al", "N", "Al", "N", "Al", "N", "Al", "N", "Al", "N", "Al", "N", "Al", "N", "Al", "N", "Al", "N", "Al", "N", "Al", "N", "Al", "N", "Al", "N", "Al", "N", "Al", "N", "Al", "N", "Al", "N", "Al", "N", "Al", "N", "Al", "N", "Al", "N", "Al", "N", "Al", "N", "Al", "N", "Al", "N", "Al", "N", "Al", "N", "Al", "N", "Al", "N", "Al", "N", "Al", "N", "Al", "N", "Al", "N", "Al", "N", "Al", "N", "Al", "Al", "Al", "Al", "N", "N", "N", "N", "N", "N", "N", "Al", "Al", "Al", "Al", "N", "Al", "Al", "Al", "N", "N", "Al", "N", "N", "N", "N", "N", "N", "Al", "Al", "Al", "Al", "Sc", "Sc", "Sc", "Ni", "Ni", "Ga", "Ga", "Ga", "Ga", "Ga", "Ga", "Ni", "Ni", "Ni", "Sc", "Sc", "Sc", "Ga", "Ga", "Ga", "Ga", "Ga", "Ga", "Sc", "Sc", "Sc", "Ni", "Ni", "Ni", "Ga", "Ga", "Ga", "Ga", "Ga", "Ga"], "cartesian_positions_angstrom": [[1.013, 1.06, -16.105], [-1.03, 6.036, -16.106], [3.099, 6.005, -16.045], [-3.118, 3.827, -15.939], [1.089, 3.953, -15.865], [-1.11, 8.927, -15.859], [3.092, 2.804, -14.966], [-0.966, 3.287, -14.78], [0.941, 8.255, -14.775], [-3.11, 5.335, -13.995], [5.401, 5.557, -13.843], [0.792, 5.558, -13.843], [3.098, 4.854, -13.762], [-3.116, 2.574, -13.186], [1.168, 2.765, -12.976], [-1.209, 7.735, -12.964], [-3.108, 4.981, -11.28], [3.108, 3.034, -11.27], [3.104, 4.94, -11.251], [-0.04, 9.952, -11.218], [0.036, 4.978, -11.214], [-3.108, 3.084, -11.199], [-0.083, 8.057, -11.194], [0.077, 3.084, -11.192], [-4.663, 5.561, -10.371], [-1.553, 5.562, -10.369], [1.521, 7.476, -10.338], [1.573, 5.578, -10.326], [-1.525, 2.501, -10.338], [4.635, 5.578, -10.326], [1.594, 2.484, -10.235], [-1.594, 7.457, -10.229], [-4.663, 4.965, -8.523], [-1.552, 4.964, -8.522], [1.543, 8.051, -8.544], [-1.545, 3.077, -8.544], [1.561, 4.992, -8.507], [4.649, 4.993, -8.506], [1.567, 3.088, -8.492], [-1.568, 8.062, -8.488], [-3.108, 5.565, -7.646], [-0.005, 5.571, -7.64], [0.003, 0.598, -7.64], [3.104, 5.578, -7.621], [3.105, 7.474, -7.631], [-0.004, 2.497, -7.612], [0.004, 7.47, -7.611], [-3.107, 7.464, -7.582], [-0.0, 4.987, -5.823], [-0.001, 3.088, -5.836], [-3.106, 4.982, -5.823], [-3.106, 3.087, -5.844], [3.106, 4.99, -5.817], [3.106, 3.09, -5.821], [0.001, 0.014, -5.823], [0.001, 8.062, -5.836], [-1.553, 2.501, -4.931], [4.659, 5.576, -4.931], [1.553, 7.475, -4.931], [1.553, 5.576, -4.931], [1.553, 2.501, -4.931], [-4.659, 5.576, -4.931], [-1.553, 7.475, -4.931], [-1.553, 5.576, -4.931], [1.553, 4.988, -3.138], [1.553, 3.089, -3.138], [-1.553, 4.988, -3.138], [-1.553, 3.089, -3.138], [4.659, 4.988, -3.138], [-1.553, 8.062, -3.138], [-4.659, 4.988, -3.138], [1.553, 8.062, -3.138], [0.0, 2.501, -2.242], [0.0, 0.602, -2.242], [-3.106, 2.501, -2.242], [3.106, 5.576, -2.242], [3.106, 2.501, -2.242], [-3.106, 5.576, -2.242], [0.0, 7.475, -2.242], [0.0, 5.576, -2.242], [3.106, 4.988, -0.448], [3.106, 3.089, -0.448], [0.0, 4.988, -0.448], [0.0, 3.089, -0.448], [0.0, 0.014, -0.448], [0.0, 8.062, -0.448], [-3.106, 4.988, -0.448], [-3.106, 3.089, -0.448], [1.553, 2.501, 0.448], [-4.659, 5.576, 0.448], [-1.553, 2.501, 0.448], [4.659, 5.576, 0.448], [-1.553, 7.475, 0.448], [-1.553, 5.576, 0.448], [1.553, 7.475, 0.448], [1.553, 5.576, 0.448], [4.659, 4.988, 2.242], [-1.553, 8.062, 2.242], [1.553, 4.988, 2.242], [1.553, 3.089, 2.242], [-4.659, 4.988, 2.242], [1.553, 8.062, 2.242], [-1.553, 4.988, 2.242], [-1.553, 3.089, 2.242], [3.106, 2.501, 3.138], [-3.106, 5.576, 3.138], [0.0, 2.501, 3.138], [0.0, 0.602, 3.138], [0.0, 7.475, 3.138], [0.0, 5.576, 3.138], [-3.106, 2.501, 3.138], [3.106, 5.576, 3.138], [0.0, 0.014, 4.931], [0.0, 8.062, 4.931], [3.106, 4.988, 4.931], [3.106, 3.089, 4.931], [-3.106, 4.988, 4.931], [-3.106, 3.089, 4.931], [0.0, 4.988, 4.931], [0.0, 3.089, 4.931], [-1.552, 7.472, 5.824], [-1.552, 5.574, 5.842], [1.552, 2.505, 5.823], [-4.658, 5.578, 5.823], [1.552, 7.47, 5.822], [1.552, 5.574, 5.843], [-1.552, 2.504, 5.823], [4.657, 5.577, 5.826], [-4.654, 4.983, 7.59], [4.656, 4.984, 7.595], [-1.55, 4.987, 7.627], [1.553, 4.987, 7.63], [1.553, 3.091, 7.631], [-1.551, 3.09, 7.632], [1.55, 8.056, 7.636], [-1.546, 8.057, 7.638], [0.004, 0.611, 8.471], [-3.12, 5.576, 8.516], [3.12, 5.572, 8.524], [3.112, 7.467, 8.508], [-3.11, 7.473, 8.511], [0.002, 7.446, 8.521], [0.002, 2.516, 8.522], [-0.001, 5.559, 8.556], [0.012, 9.939, 10.199], [-3.154, 4.989, 10.284], [3.156, 4.989, 10.302], [-3.099, 3.093, 10.326], [3.099, 3.093, 10.33], [-0.003, 4.995, 10.365], [0.003, 3.095, 10.357], [0.006, 8.046, 10.363], [-1.605, 5.584, 11.2], [1.596, 5.585, 11.202], [4.738, 5.55, 11.216], [-4.72, 5.541, 11.237], [-1.577, 7.481, 11.238], [-1.555, 2.479, 11.24], [1.587, 7.482, 11.248], [1.556, 2.473, 11.25], [-0.051, 0.332, 12.905], [-2.284, 5.209, 13.122], [2.086, 5.192, 13.167], [-2.275, 2.474, 13.658], [2.081, 2.456, 13.709], [-1.842, 8.016, 13.927], [-0.097, 3.191, 13.948], [1.665, 7.999, 13.965], [-0.098, 5.89, 14.784], [4.212, 5.503, 14.948], [-4.359, 5.474, 14.975], [-2.216, 6.42, 15.917], [2.049, 6.402, 15.93], [-0.074, 1.521, 16.036], [-2.186, 3.56, 16.07], [2.024, 3.563, 16.083], [-0.085, 8.599, 16.193], [-0.084, 5.754, 17.29], [4.073, 5.752, 17.389], [-4.229, 5.753, 17.403], [-0.083, 3.025, 17.927], [-2.164, 7.932, 17.939], [2.006, 7.935, 17.937], [-0.086, 0.168, 19.261], [-2.147, 5.12, 19.185], [1.985, 5.124, 19.178], [-0.078, 7.35, 19.171], [-2.148, 2.367, 19.227], [1.99, 2.371, 19.229], [-0.08, 2.974, 20.471], [-2.143, 7.942, 20.484], [1.983, 7.939, 20.484], [-0.08, 5.773, 21.006], [4.024, 5.754, 21.09], [-4.193, 5.754, 21.087]]}, "structure_relaxed_in_r2scan": {"lattice_angstrom": [[6.212, 4.974, 0.0], [-6.212, 4.974, 0.0], [3.025, -2.423, 38.289]], "species": ["Sc", "Sc", "Sc", "Ni", "Ni", "Ni", "Ga", "Ga", "Ga", "Ga", "Ga", "Ga", "Ni", "Sc", "Sc", "Sc", "Al", "N", "Al", "Al", "Al", "N", "N", "N", "N", "N", "Al", "N", "Al", "N", "Al", "Al", "Al", "Al", "N", "N", "Al", "Al", "N", "N", "N", "N", "N", "N", "Al", "Al", "Al", "Al", "Al", "N", "Al", "N", "Al", "N", "Al", "N", "Al", "N", "Al", "N", "Al", "N", "Al", "N", "Al", "N", "Al", "N", "Al", "N", "Al", "N", "Al", "N", "Al", "N", "Al", "N", "Al", "N", "Al", "N", "Al", "N", "Al", "N", "Al", "N", "Al", "N", "Al", "N", "Al", "N", "Al", "N", "Al", "N", "Al", "N", "Al", "N", "Al", "N", "Al", "N", "Al", "N", "Al", "N", "Al", "N", "Al", "N", "Al", "N", "Al", "N", "Al", "N", "Al", "N", "Al", "N", "Al", "N", "Al", "N", "Al", "Al", "Al", "Al", "N", "N", "N", "N", "N", "N", "N", "Al", "Al", "Al", "Al", "N", "Al", "Al", "Al", "N", "N", "Al", "N", "N", "N", "N", "N", "N", "Al", "Al", "Al", "Al", "Sc", "Sc", "Sc", "Ni", "Ni", "Ga", "Ga", "Ga", "Ga", "Ga", "Ga", "Ni", "Ni", "Ni", "Sc", "Sc", "Sc", "Ga", "Ga", "Ga", "Ga", "Ga", "Ga", "Sc", "Sc", "Sc", "Ni", "Ni", "Ni", "Ga", "Ga", "Ga", "Ga", "Ga", "Ga"], "cartesian_positions_angstrom": [[1.029, 1.066, -16.067], [-1.043, 6.043, -16.07], [3.099, 6.031, -15.981], [-3.113, 3.83, -15.915], [1.066, 3.959, -15.848], [-1.08, 8.934, -15.847], [3.099, 2.845, -14.923], [-0.957, 3.255, -14.77], [0.941, 8.222, -14.774], [-3.109, 5.368, -13.985], [5.364, 5.566, -13.818], [0.833, 5.565, -13.82], [3.099, 4.85, -13.679], [-3.113, 2.602, -13.199], [1.205, 2.723, -12.95], [-1.224, 7.697, -12.945], [-3.107, 4.978, -11.29], [3.107, 3.046, -11.227], [3.106, 4.955, -11.249], [-0.054, 9.961, -11.245], [0.052, 4.988, -11.245], [-3.107, 3.091, -11.191], [-0.087, 8.074, -11.179], [0.085, 3.1, -11.177], [-4.668, 5.572, -10.375], [-1.545, 5.572, -10.375], [1.519, 7.483, -10.35], [1.57, 5.59, -10.31], [-1.52, 2.51, -10.35], [4.641, 5.59, -10.309], [1.594, 2.495, -10.227], [-1.593, 7.468, -10.225], [-4.664, 4.972, -8.545], [-1.549, 4.972, -8.545], [1.544, 8.059, -8.536], [-1.544, 3.086, -8.536], [1.56, 5.0, -8.517], [4.652, 5.0, -8.517], [1.565, 3.095, -8.473], [-1.565, 8.069, -8.472], [-3.106, 5.569, -7.648], [-0.007, 5.576, -7.634], [0.006, 0.603, -7.634], [3.106, 5.584, -7.616], [3.106, 7.48, -7.64], [-0.006, 2.502, -7.616], [0.006, 7.475, -7.615], [-3.106, 7.469, -7.586], [-0.002, 4.988, -5.831], [-0.002, 3.09, -5.828], [-3.106, 4.984, -5.835], [-3.106, 3.089, -5.839], [3.106, 4.992, -5.824], [3.106, 3.091, -5.812], [0.001, 0.015, -5.831], [0.002, 8.063, -5.828], [-1.553, 2.501, -4.931], [4.659, 5.576, -4.931], [1.553, 7.475, -4.931], [1.553, 5.576, -4.931], [1.553, 2.501, -4.931], [-4.659, 5.576, -4.931], [-1.553, 7.475, -4.931], [-1.553, 5.576, -4.931], [1.553, 4.988, -3.138], [1.553, 3.089, -3.138], [-1.553, 4.988, -3.138], [-1.553, 3.089, -3.138], [4.659, 4.988, -3.138], [-1.553, 8.062, -3.138], [-4.659, 4.988, -3.138], [1.553, 8.062, -3.138], [0.0, 2.501, -2.242], [0.0, 0.602, -2.242], [-3.106, 2.501, -2.242], [3.106, 5.576, -2.242], [3.106, 2.501, -2.242], [-3.106, 5.576, -2.242], [0.0, 7.475, -2.242], [0.0, 5.576, -2.242], [3.106, 4.988, -0.448], [3.106, 3.089, -0.448], [0.0, 4.988, -0.448], [0.0, 3.089, -0.448], [0.0, 0.014, -0.448], [0.0, 8.062, -0.448], [-3.106, 4.988, -0.448], [-3.106, 3.089, -0.448], [1.553, 2.501, 0.448], [-4.659, 5.576, 0.448], [-1.553, 2.501, 0.448], [4.659, 5.576, 0.448], [-1.553, 7.475, 0.448], [-1.553, 5.576, 0.448], [1.553, 7.475, 0.448], [1.553, 5.576, 0.448], [4.659, 4.988, 2.242], [-1.553, 8.062, 2.242], [1.553, 4.988, 2.242], [1.553, 3.089, 2.242], [-4.659, 4.988, 2.242], [1.553, 8.062, 2.242], [-1.553, 4.988, 2.242], [-1.553, 3.089, 2.242], [3.106, 2.501, 3.138], [-3.106, 5.576, 3.138], [0.0, 2.501, 3.138], [0.0, 0.602, 3.138], [0.0, 7.475, 3.138], [0.0, 5.576, 3.138], [-3.106, 2.501, 3.138], [3.106, 5.576, 3.138], [0.0, 0.014, 4.931], [0.0, 8.062, 4.931], [3.106, 4.988, 4.931], [3.106, 3.089, 4.931], [-3.106, 4.988, 4.931], [-3.106, 3.089, 4.931], [0.0, 4.988, 4.931], [0.0, 3.089, 4.931], [-1.551, 7.472, 5.832], [-1.552, 5.574, 5.835], [1.552, 2.505, 5.83], [-4.657, 5.578, 5.815], [1.551, 7.47, 5.831], [1.552, 5.574, 5.836], [-1.552, 2.504, 5.83], [4.657, 5.577, 5.818], [-4.652, 4.985, 7.594], [4.655, 4.986, 7.601], [-1.549, 4.989, 7.634], [1.551, 4.989, 7.637], [1.553, 3.093, 7.626], [-1.552, 3.092, 7.626], [1.547, 8.057, 7.633], [-1.545, 8.058, 7.636], [0.005, 0.613, 8.457], [-3.117, 5.579, 8.505], [3.118, 5.576, 8.513], [3.109, 7.47, 8.518], [-3.109, 7.476, 8.522], [0.002, 7.45, 8.543], [0.001, 2.519, 8.532], [-0.001, 5.565, 8.549], [0.014, 9.938, 10.197], [-3.155, 4.996, 10.294], [3.156, 4.995, 10.31], [-3.102, 3.1, 10.311], [3.102, 3.099, 10.318], [-0.005, 5.003, 10.38], [0.001, 3.109, 10.342], [0.006, 8.046, 10.372], [-1.607, 5.591, 11.199], [1.597, 5.59, 11.198], [4.743, 5.561, 11.174], [-4.723, 5.556, 11.202], [-1.588, 7.482, 11.26], [-1.554, 2.485, 11.233], [1.596, 7.479, 11.264], [1.552, 2.482, 11.242], [-0.072, 0.352, 12.899], [-2.27, 5.2, 13.137], [2.071, 5.192, 13.177], [-2.279, 2.474, 13.576], [2.076, 2.458, 13.636], [-1.87, 8.052, 13.949], [-0.104, 3.151, 14.006], [1.687, 8.032, 13.993], [-0.098, 5.919, 14.765], [4.19, 5.534, 14.937], [-4.356, 5.5, 14.96], [-2.207, 6.441, 15.922], [2.024, 6.425, 15.946], [-0.081, 1.526, 16.059], [-2.2, 3.588, 16.063], [2.022, 3.589, 16.063], [-0.093, 8.643, 16.181], [-0.091, 5.773, 17.272], [4.035, 5.76, 17.374], [-4.207, 5.76, 17.385], [-0.089, 3.053, 17.926], [-2.183, 7.955, 17.924], [2.005, 7.958, 17.924], [-0.089, 0.19, 19.207], [-2.14, 5.128, 19.166], [1.967, 5.132, 19.159], [-0.088, 7.38, 19.133], [-2.154, 2.391, 19.207], [1.978, 2.396, 19.211], [-0.089, 2.998, 20.438], [-2.138, 7.974, 20.438], [1.965, 7.974, 20.438], [-0.086, 5.81, 20.979], [4.04, 5.753, 21.032], [-4.215, 5.754, 21.034]]}}], "notes_on_the_results": {"notes": ["the search could add or remove atoms at the chemical potentials given, as if from a reservoir, and the interface energy includes what that gained; had the two crystals been their only source, with pure elements left over, the same cells would give 2.61 J/m², or less if those elements reacted in turn"]}, "run_times": ["structure search with the learned potential PET-MAD, 3 runs (96 to 195 atoms): 405 to 718 s each on 16 vCPUs (AMD EPYC).", "r²SCAN relaxation in our DFT code, 2 runs (96 to 195 atoms): 102 to 564 s each on 16 vCPUs (Intel Xeon).", "r²SCAN single point in our DFT code (96 atoms): 359 s on 16 vCPUs (Intel Xeon).", "r²SCAN single point in our DFT code (195 atoms): 259 s on 16 vCPUs (Intel Xeon)."]}